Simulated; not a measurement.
{"formula": "KBa2Nb3O10", "space_group": "P4/mmm", "property": "orbital make-up of the electronic states", "method": {"name": "r²SCAN, with Löwdin's projections of the states", "program": "our DFT code", "known_error": "In our tests on 61 crystals, our DFT code and VASP agreed within 0.05 eV on a centre and 1 point on a share nine times in ten, but another choice of orbitals often changes a share by 10 to 60% of itself, and typically moves a centre by 0.1 eV, or by 0.3 for an early metal's d and 0.7 for a metal's p."}, "notes": ["Our DFT code projects the states on free atoms' orbitals, made orthogonal by Löwdin's method, and our own script averages over energy, so counts and shares are approximate.", "A shell's centre is the mean energy of the middle 80% of its filled states, over all its element's atoms, and its marks are the means around their 10% and 90% points. Its count includes its share of the bonds, so a formally empty shell has one too.", "What a shell has below the lowest energy that is counted, as in the 2s bands of N, O and F, is left out, so its count can be short.", "Energies are from the valence-band top, and states are counted down to −12 eV, or −17 for K 3p and Ba 5p. A shell may have gaps between its marks, so its centre is a mean and needn't be a level. Weight in a distant band can pull a mark far out, and the centre too.", "The shares of the highest filled and the lowest empty state are means over any states that are degenerate with them. Those within 0.3 eV can differ, since a flatter band nearby can outweigh that state.", "The rest of the states lies in shells that aren't named, such as most elements' outer s, or in no orbital, as between the atoms. Most metals' empty p shells aren't projected on, so their neighbours' counts and shares take in part of that weight.", "The empty d shell of Ba is projected on for the shares, and not for the counts.", "The d shell of Ba is wide enough to take in part of the neighbours' states, so its weight in the filled states can be too high.", "These states are calculated without spin–orbit coupling, which would split Ba 5p.", "The remaining notes are on the crystal's structure and ground state.", "The gap in r²SCAN is typically 20 to 30% too narrow, by our tests."], "structure": {"cell": {"a": 3.958, "c": 15.594}, "sites": [["K", "1a", 0, 0, 0], ["Ba", "2g", 0, 0, 0.354], ["Nb", "1d", 0.5, 0.5, 0.5], ["Nb", "2h", 0.5, 0.5, 0.2037], ["O", "2e", 0, 0.5, 0.5], ["O", "2h", 0.5, 0.5, 0.0913], ["O", "2h", 0.5, 0.5, 0.3738], ["O", "4i", 0, 0.5, 0.2297]], "relaxed_in": "r²SCAN", "starting_structure": "a calculated one, made by putting other elements into a structure from the Materials Project or the Crystallography Open Database and relaxing it with the learned potential PET-OMat"}, "values": {"filled_shells": {"K 3p": {"electrons_per_atom": 6.0, "centre_eV": -12.3, "lower_mark_eV": -12.3, "upper_mark_eV": -12.2}, "Ba 5p": {"electrons_per_atom": 5.9, "centre_eV": -10.14, "lower_mark_eV": -10.4, "upper_mark_eV": -8.4}, "Nb 4d": {"electrons_per_atom": 2.6, "centre_eV": -3.44, "lower_mark_eV": -4.8, "upper_mark_eV": -2.0}, "O 2p": {"electrons_per_atom": 5.0, "centre_eV": -2.09, "lower_mark_eV": -4.2, "upper_mark_eV": -0.6}}, "shares_within_0.3_eV_of_the_valence_band_top_percent": {"O 2p": 97, "Ba 5d": 1, "the rest": 2}, "shares_within_0.3_eV_of_the_conduction_band_bottom_percent": {"Nb 4d": 94, "O 2p": 4, "Ba 5d": 1, "the rest": 1}, "shares_of_the_highest_filled_state_percent": {"O 2p": 99, "Ba 5d": 1, "the rest": 1}, "shares_of_the_lowest_empty_state_percent": {"Nb 4d": 98, "Ba 5d": 2}}, "ground_state": {"method": "r²SCAN", "program": "our DFT code", "energy_above_hull_meV_per_atom": 26, "magnetic_order": "none"}, "notes_on_the_results": {"notes": ["The highest energy at which K 3p holds most of the states is −12.15 eV, and the next band begins 1.45 eV above that. The highest energy at which Ba 5p holds most of the states is −9.80 eV, and the next band begins 3.90 eV above that."]}, "run_times": {"this_property": ["Our DFT code, r²SCAN single point with density of states, 2 runs (16 atoms, 147 k-points, 784-point k-mesh for the density of states): 27 to 34 s each on 16 vCPUs (Intel Xeon).", "Of these, the runs added for the analysis of the shells (methods run: r²SCAN) used 7.2 vCPU-minutes.", "Of these, the runs added for the analysis of the band edges (methods run: r²SCAN) used 9.1 vCPU-minutes.", "A calculation may also rest on runs that weren't added for it."]}}